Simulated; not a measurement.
{"formula": "Na3Ca2YbBiSb2", "space_group": "Amm2", "property": "Mössbauer parameters", "of": {"nucleus": "121Sb"}, "method": {"name": "r²SCAN+rVV10", "program": "dft", "known_error": "In our tests its isomer shifts missed 16 measured ones by 0.5 mm/s on average, and its quadrupole couplings missed 83 measured ones of various elements, three of them Sb's, by 10% in the median."}, "notes": ["The parameters are for atoms at rest. Velocities are for the γ ray of 37.13 keV. The coupling is eQVzz, for the ground level's tabulated quadrupole moment Q of −543 mb (Stone, IAEA, INDC(NDS)-0833, 2021).", "The isomer shift is against InSb, from the density at the nucleus by a straight line that is fitted to the measured shifts of 16 sites. In our tests that line put InSb itself at +0.47 mm/s, and not at zero. How well it ranks similar crystals hasn't been tested.", "Spin–orbit coupling is left out, which can move the gradients at and beside Yb, Bi and Sb. In our tests it moved some heavy elements' by next to nothing, and Bi's in Bi₂Se₃ by over half.", "The remaining notes are on the crystal's structure and ground state.", "r²SCAN binds trivalent Yb too weakly, by about 0.6 eV for each Yb atom beyond its usual error, and divalent YbCl₂ by 0.4, in our tests against measurement.", "r²SCAN puts ytterbium's filled 4f states too high, so the real gap may be much wider than r²SCAN's.", "With spin–orbit coupling a gap in r²SCAN+rVV10 is usually too narrow, so it needn't be nearer the real one than the gap without."], "values": {"sites": {"Sb": {"isomer_shift_mm_per_s": 1.51, "quadrupole_coupling_mm_per_s": -1.1, "Vzz_1e21_V_per_m2": 2.52, "asymmetry": 0.56, "Vzz_axis": "along a"}}}, "structure": {"cell": {"a": 4.686, "b": 13.768, "c": 7.995}, "sites": [["Na", "2a", 0, 0, 0], ["Na", "4d", 0, 0.1237, 0.3665], ["Ca", "4e", 0.5, 0.2104, 0.0331], ["Yb", "2b", 0.5, 0, 0.6614], ["Bi", "2b", 0.5, 0, 0.2476], ["Sb", "4d", 0, 0.1648, 0.7429]], "relaxed_in": "r²SCAN+rVV10", "starting_structure": "a calculated one from the Open Quantum Materials Database"}, "ground_state": {"method": "r²SCAN+rVV10", "program": "dft", "energy_above_hull_meV_per_atom": 28, "magnetic_order": "none"}, "notes_on_the_results": {"notes": ["By Löwdin's projections, Sb's valence shell holds 1.56 s and 4.35 p electrons, of which the p orbital along the axis of Vzz holds 1.43 electrons, and the two across it 1.46 each on average. These counts move charge from anions to cations, so they compare only between sites with like neighbours, and to about 0.03 electron. In our tests an imbalance of under 0.2 electron followed the gradient poorly. In a few test crystals an s electron was worth about −19 mm/s of shift, and a p electron +1.", "The remaining notes are on the crystal's structure and ground state.", "Spin–orbit coupling takes the ground state's density of states at the Fermi level from 0.00 to 4.17 per eV per atom."]}, "run_times": {"this_property": ["r²SCAN+rVV10 single point with electric field gradients (9 atoms, 144 k-points): 62 s on 4 vCPUs (Intel Xeon).", "r²SCAN+rVV10 single point (9 atoms, 144 k-points): 48 s on 4 vCPUs (Intel Xeon).", "Together these used 7.3 vCPU-minutes."]}}